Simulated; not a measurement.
{"formula": "Na2PtCl2F4", "space_group": "C2/m", "property": "band gap", "method": {"name": "HSE06, without phonons or spin–orbit coupling, but for the values that name the coupling", "program": "dft", "known_error": "We have no test on such crystals, and in our tests on nine compounds of Pd, Pt or Ir without moments, none an oxide, fluoride or chloride, HSE06 missed the measured gap by 0.3 eV on average, either way."}, "notes": ["If this gap lies between the filled and the empty d levels of Pt, excitations within that shell can absorb light far below it.", "The change that spin–orbit coupling makes to the gap is from HSE06 made self-consistent with it.", "Coordinates of k are in the reciprocal axes of the conventional cell."], "values": {"band_gap_eV": 3.68, "gap_type": "indirect, but nearly direct", "valence_top_at": "zone-boundary point k = (1, 0, 0)", "conduction_bottom_at": "zone-boundary point k = (0, 0, 0.5)", "least_direct_gap_eV": 3.7, "least_direct_gap_at": "zone-boundary point k = (0, 0, 0.5)", "band_gap_with_spin_orbit_eV": 3.69, "gap_type_with_spin_orbit": "direct, or nearly so", "least_direct_gap_with_spin_orbit_eV": 3.69}, "structure": {"cell": {"a": 10.523, "b": 5.574, "c": 6.57, "beta": 111.15}, "sites": [["Na", "4i", 0.2628, 0, 0.8305], ["Pt", "2a", 0, 0, 0], ["Cl", "4i", 0.1775, 0, 0.3328], ["F", "8j", 0.1015, 0.2395, 0.9034]], "relaxed_in": "r²SCAN", "starting_structure": "a calculated one from the Alexandria database"}, "ground_state": {"method": "r²SCAN", "program": "dft", "energy_above_hull_meV_per_atom": 46, "band_gap_eV": 2.52, "band_gap_with_spin_orbit_eV": 2.46, "magnetic_order": "none"}, "run_times": {"this_property": ["HSE06 single point with band energies, 2 runs (9 atoms): 12 s (3×3×3 k-mesh, bands at 2 k-points) and 17 s (48 k-points, bands at 6 k-points) on 16 vCPUs (Intel Xeon).", "HSE06+SOC single point with band energies (9 atoms, 3×3×3 k-mesh, bands at 2 k-points): 1.8 min on 16 vCPUs (Intel Xeon).", "Together these used 37 vCPU-minutes."]}}